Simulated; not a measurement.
{"formula": "Cu3AuF8", "space_group": "P-1", "property": "band gap", "method": {"name": "HSE06, without phonons or spin–orbit coupling, but for the values that name the coupling", "program": "dft", "known_error": "In our tests on 44 magnetic insulators of 3d metals, HSE06 missed the measured gap, mostly an edge of absorption, by 0.7 eV on average, and was usually too wide."}, "notes": ["Whether the gap is direct is judged in the zone of the magnetic cell, which is twice as large as the crystal's primitive cell and folds its bands.", "Excitations within a partly filled d shell can absorb light far below this gap.", "That is with the moments along c, and is only an estimate, since a magnet's band edges may be other states in the two methods.", "The remaining notes are on the crystal's structure and ground state.", "r²SCAN can choose the wrong magnetic order, or give one to a crystal that really has none."], "caution": "The crystal's structure or ground state is in some doubt; see the notes after the results.", "values": {"band_gap_eV": 2.93, "gap_type": "indirect", "least_direct_gap_eV": 3.02, "band_gap_with_spin_orbit_eV": 2.79, "sizes_of_the_largest_moments_within_atomic_spheres_μB": {"Cu": 0.82, "Au": 0.59}}, "structure": {"cell": {"a": 5.421, "b": 5.345, "c": 6.018, "alpha": 105.42, "beta": 88.33, "gamma": 106.92}, "sites": [["Cu", "1a", 0, 0, 0], ["Cu", "2i", 0.2624, 0.5321, 0.844], ["Au", "1f", -0.5, 0, 0.5], ["F", "2i", 0.164, 0.7741, 0.1053], ["F", "2i", 0.2164, 0.7715, 0.6786], ["F", "2i", 0.3009, 0.2849, 0.5689], ["F", "2i", 0.3062, 0.2942, 0.0273]], "relaxed_in": "r²SCAN", "starting_structure": "a calculated one from the Alexandria database"}, "ground_state": {"method": "r²SCAN", "program": "dft", "energy_above_hull_meV_per_atom": 63, "band_gap_eV": 1.07, "band_gap_with_spin_orbit_eV": 0.94, "magnetic_order": "antiferromagnetic"}, "notes_on_the_results": {"notes": ["The gap with spin–orbit coupling is HSE06's, less the 0.14 eV that the coupling takes from the gap in r²SCAN on this structure.", "The remaining notes are on the crystal's structure and ground state.", "The crystal's relaxation moved far from the starting structure.", "The ground state's band edges weren't searched for again with spin–orbit coupling, so its gap with that may be too wide."]}, "run_times": {"this_property": ["HSE06 single point with band energies (24 atoms, 24 k-points, bands at 4 k-points, spin-polarised): 56 s on 16 vCPUs (AMD EPYC)."]}}